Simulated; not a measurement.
{"formula": "HfZrZn", "space_group": "Fmmm", "property": "orbital make-up of the electronic states", "method": {"name": "r²SCAN, with Löwdin's projections of the states", "program": "our DFT code", "known_error": "In our tests on 61 crystals, our DFT code and VASP agreed within 0.05 eV on a centre and 1 point on a share nine times in ten, but another choice of orbitals often changes a share by 10 to 60% of itself, and typically moves a centre by 0.1 eV, or by 0.3 for an early metal's d and 0.7 for a metal's p."}, "notes": ["Our DFT code projects the states on free atoms' orbitals, made orthogonal by Löwdin's method, and our own script averages over energy, so counts and shares are approximate.", "A shell's centre is the mean energy of the middle 80% of its filled states, over all its element's atoms, and its marks are the means around their 10% and 90% points. Its count includes its share of the bonds, so a formally empty shell has one too.", "In our tests against measurement (in arXiv:1505.05245 and arXiv:2007.11150), r²SCAN put the d states of Zn and Cd 1.6 to 3.2 eV too high.", "Energies are from the Fermi level, and states are counted down to −17 eV. A shell may have gaps between its marks, so its centre is a mean and needn't be a level. Weight in a distant band can pull a mark far out, and the centre too.", "Densities of states are of both spins, and are converged to about 5%, except beside narrow peaks and in dips. Those at the Fermi level are averaged over about 0.1 eV, so beside a steep edge they take in its tail.", "The rest of the states lies in shells that aren't named, such as most elements' outer s, or in no orbital, as between the atoms. Most metals' empty p shells aren't projected on, so their neighbours' counts and shares take in part of that weight.", "These states are calculated without spin–orbit coupling, which would split Hf 5d."], "structure": {"cell": {"a": 4.854, "b": 9.811, "c": 9.879}, "sites": [["Hf", "8i", 0, 0, 0.1519], ["Zr", "8h", 0, 0.3491, 0], ["Zn", "8f", 0.25, 0.25, 0.25]], "relaxed_in": "r²SCAN", "starting_structure": "a calculated one from the Alexandria database"}, "values": {"filled_shells": {"Hf 5d": {"electrons_per_atom": 3.2, "centre_eV": -1.3, "lower_mark_eV": -3.9, "upper_mark_eV": -0.3}, "Zr 4d": {"electrons_per_atom": 3.3, "centre_eV": -1.3, "lower_mark_eV": -3.8, "upper_mark_eV": -0.3}, "Zn 3d": {"electrons_per_atom": 9.9, "centre_eV": -7.27, "lower_mark_eV": -7.8, "upper_mark_eV": -6.9}}, "states_at_the_fermi_level_per_eV_per_atom": 0.77, "mean_states_per_eV_per_atom_in_ranges_from_the_fermi_level": {"−1.5 to 0 eV": 1.13, "−0.3 to 0 eV": 0.99, "0 to 0.3 eV": 0.69, "0 to 1.5 eV": 0.74}, "shares_at_the_fermi_level_percent": {"Hf 5d": 41, "Zr 4d": 39, "Zn 3d": 1, "the rest": 20}, "states_at_the_fermi_level_per_eV_per_atom_of_its_element": {"Hf 5d": 0.94, "Zr 4d": 0.89, "Zn 3d": 0.013}}, "ground_state": {"method": "r²SCAN", "program": "our DFT code", "energy_above_hull_meV_per_atom": 35, "magnetic_order": "none"}, "notes_on_the_results": {"notes": ["Within 1.5 eV of the Fermi level the density of states, per eV and atom and averaged over about 0.1 eV, is highest (1.37) at −0.65 eV. It stays above half of that from −1.63 to +0.18 eV, which reaches beyond those 1.5 eV. Within 1.5 eV of the Fermi level it is lowest (0.52) at +0.60 eV."]}, "run_times": {"this_property": ["Our DFT code, r²SCAN single point with density of states (6 atoms, 9×9×9 k-mesh, 17×17×17 k-mesh for the density of states): 19 s on 16 vCPUs (AMD EPYC)."]}}